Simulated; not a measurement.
{"formula": "Ba2SrBiO6", "space_group": "P-31c", "property": "orbital make-up of the electronic states", "method": {"name": "r²SCAN, with Löwdin's projections of the states", "program": "our DFT code", "known_error": "In our tests on 61 crystals, our DFT code and VASP agreed within 0.05 eV on a centre and 1 point on a share nine times in ten, but another choice of orbitals often changes a share by 10 to 60% of itself, and typically moves a centre by 0.1 eV, or by 0.3 for an early metal's d and 0.7 for a metal's p."}, "notes": ["Our DFT code projects the states on free atoms' orbitals, made orthogonal by Löwdin's method, and our own script averages over energy, so counts and shares are approximate.", "A shell's centre is the mean energy of the middle 80% of its filled states, over all its element's atoms, and its marks are the means around their 10% and 90% points. Its count includes its share of the bonds, so a formally empty shell has one too.", "What a shell has below the lowest energy that is counted, as in the 2s bands of N, O and F, is left out, so its count can be short.", "Energies are from the Fermi level, and states are counted down to −12 eV, or −17 for Ba 5p and Bi 6s. A shell may have gaps between its marks, so its centre is a mean and needn't be a level. Weight in a distant band can pull a mark far out, and the centre too.", "Densities of states are of both spins, and are converged to about 5%, except beside narrow peaks and in dips. Those at the Fermi level are averaged over about 0.1 eV, so beside a steep edge they take in its tail.", "The rest of the states lies in shells that aren't named, such as most elements' outer s, or in no orbital, as between the atoms. Most metals' empty p shells aren't projected on, so their neighbours' counts and shares take in part of that weight.", "The empty d shells of Ba and Sr are projected on for the shares, and not for the counts.", "The d shells of Ba and Sr are wide enough to take in part of the neighbours' states, so their weight at the Fermi level can be too high.", "These states are calculated without spin–orbit coupling, which would split Ba 5p and Bi 6p.", "The remaining notes are on the crystal's structure and ground state.", "r²SCAN can give a metal moments that are too large, or that the real one lacks, and can choose the wrong order."], "caution": "The crystal's structure or ground state is in some doubt; see the notes after the results.", "structure": {"cell": {"a": 6.299, "c": 11.319}, "sites": [["Ba", "4f", "1/3", "2/3", 0.5598], ["Sr", "2a", 0, 0, 0.25], ["Bi", "2c", "1/3", "2/3", 0.25], ["O", "12i", 0.0757, 0.3851, 0.1398]], "relaxed_in": "r²SCAN", "starting_structure": "a calculated one from the Open Quantum Materials Database"}, "values": {"filled_shells": {"Ba 5p": {"electrons_per_atom": 5.9, "centre_eV": -10.35, "lower_mark_eV": -10.6, "upper_mark_eV": -9.5}, "Bi 6s": {"electrons_per_atom": 1.0, "centre_eV": -7.72, "lower_mark_eV": -9.0, "upper_mark_eV": -7.6}, "Bi 6p": {"electrons_per_atom": 1.1, "centre_eV": -3.11, "lower_mark_eV": -3.3, "upper_mark_eV": -2.9}, "O 2p": {"electrons_per_atom": 5.1, "centre_eV": -1.19, "lower_mark_eV": -3.5, "upper_mark_eV": -0.3}}, "states_at_the_fermi_level_per_eV_per_atom": 0.67, "mean_states_per_eV_per_atom_in_ranges_from_the_fermi_level": {"−1.5 to 0 eV": 1.54, "−0.3 to 0 eV": 0.84, "0 to 0.3 eV": 0.34, "0 to 1.5 eV": 0.068}, "shares_at_the_fermi_level_percent": {"O 2p": 94, "Sr 4d": 2, "Ba 5d": 1, "the rest": 3}, "states_at_the_fermi_level_per_eV_per_atom_of_its_element": {"Ba 5d": 0.044, "Sr 4d": 0.1, "Bi 6s": 0.002, "Bi 6p": 0.004, "O 2p": 1.04}}, "ground_state": {"method": "r²SCAN", "program": "our DFT code", "energy_above_hull_meV_per_atom": 137, "magnetic_order": "ferromagnetic", "kind_of_order_is_decided_in_this_method": false}, "notes_on_the_results": {"notes": ["Within 1.5 eV of the Fermi level the density of states, per eV and atom and averaged over about 0.1 eV, is highest (2.38) at −0.55 eV. It stays above half of that from −1.28 to −0.28 eV. Within 1.5 eV of the Fermi level it is lowest (0.000) at +1.40 eV.", "The remaining notes are on the crystal's structure and ground state.", "The crystal's carriers and moments are those of holes in its anions' p bands. A functional without exact exchange spreads such holes too far, and so can a hybrid on the same symmetric structure. A real crystal would probably trap them, on single anions or in bonds between two, and not be a magnetic metal."]}, "run_times": {"this_property": ["Our DFT code, r²SCAN single point with density of states, 2 runs (20 atoms, 196 k-points, 864-point k-mesh for the density of states, spin-polarised): 92 s to 2.3 min each on 16 vCPUs (Intel Xeon).", "Of these, the runs added for the analysis of the shells (methods run: r²SCAN) used 37 vCPU-minutes.", "Of these, the runs added for the analysis of the Fermi level (methods run: r²SCAN) used 25 vCPU-minutes.", "A calculation may also rest on runs that weren't added for it."]}}